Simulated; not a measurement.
{"property": "how strain changes a hop's barrier", "host": "fcc Au", "formula": "Au", "defect": "Pd on a site of Au paired with a vacancy of Au", "symbol": "Pd_Au–v_Au", "method": "Plane-wave PAW DFT, in a supercell of 108 sites with 4×4×4 k-points, Methfessel–Paxton smearing of 0.2 eV and the defect's own symmetry, at 0 K and without vibrations, dispersion or spin–orbit coupling. The starts are the lowest form and the highest saddle of the lowest path for long-range travel that a search with elastic bands had found in r²SCAN, without strain and with an older build. That path keeps the vacancy within 4.2 Å of the guest. PBEsol relaxed the atoms to 0.005 eV/Å without strain, and to 0.01 at each strain of the series. The saddle, to twice those forces, came from a minimum-mode search on 2×2×2 k-points that tested its curvature and order once but not its ends, and was mostly followed by relaxations across that mode and our own Newton steps along it. r²SCAN and RPBE each moved the atoms again, without strain. Each method has its own lattice and elastic constants, and its cutoff's middle is 390 eV in PBEsol, 450 eV in r²SCAN and 390 eV in RPBE. Each relaxed cell was searched for lower electronic states of that symmetry. A strained one starts from the unstrained structure and magnetic order, so another form may come lower under strain. Dipoles come from the stress less the perfect supercell's, averaged over the defect's own symmetry.", "known_error": "This kind missed its check against measurements. The main methods missed five measured migration volumes, all small and four of them in metals, by 93% of their mean size on average, and one in its sign. PBEsol came within 15% on average of ten activation volumes of diffusion in Cu, Ag, Au and Al, but those are mostly the vacancy's formation. Five interstitials' anisotropies at rest in bcc metals came within 4% on average, though four were measured only as one range. No compound or saddle's anisotropy was checked. The k-mesh suits the barrier and the migration volume, in which its error mostly cancels, but is coarse for each state's own relaxation volume and dipole. ", "definitions": "Strain and stress are positive in tension. The conventional cell's a lies along x and its b in the plane of x and y, and tensors are listed as xx, yy, zz, yz, xz and xy. The elastic dipole is minus the formation energy's slope in the strain, with the atoms' chemical potentials fixed. The relaxation volume is that energy's slope in the pressure, where 1 Å³ is 6.24 meV/GPa. It's the crystal's change of volume at a fixed number of sites. An atom's listed neighbours are only its nearest, and may leave out bonds that are over about a tenth longer. So these volumes and the series leave out the new site that a vacancy's atom may take elsewhere, which its formation volume and enthalpy would include. The barrier is the saddle's energy over the lowest form's, which needn't lie beside it, and leaves out the defect's formation. The migration dipole is the saddle's less the mean over the lowest form's orientations, and a positive migration volume means that pressure raises the barrier. Under biaxial strain the crystal is a film on the named plane with a free face, and under uniaxial stress a bar along the named direction with free sides, both by linear elasticity. Slopes are for the printed orientation under each equivalent plane or direction. The series takes at each sign the one that lowers the energy most, as if the defect could turn, and does so for the form and the saddle separately, so it gives the easiest copy of this hop, which needn't be enough for long-range travel. The barrier's slopes hold only while a strain splits the lowest form's orientations by less than kT.", "notes": ["Another form lay within 0.15 eV of the lowest, and could fall below it under strain."], "host_crystal": {"space_group": "Fm-3m", "a_b_c_Å": {"PBEsol": [4.083, 4.083, 4.083], "r²SCAN": [4.124, 4.124, 4.124], "RPBE": [4.198, 4.198, 4.198]}, "volume_per_atom_Å3": {"PBEsol": 17.01, "r²SCAN": 17.54, "RPBE": 18.5}, "bulk_modulus_GPa": {"PBEsol": 175, "r²SCAN": 154, "RPBE": 121}, "elastic_constants_in_PBEsol_GPa": {"C11": 193, "C12": 166, "C44": 34}}, "lowest_form": {"structure_in_PBEsol": {"point_group_within_0.04_Å": "4mm", "in_words": "One Pd has 12 Au at 2.85 to 2.87 Å, and lies on a site of Au, which in the perfect crystal has 12 neighbours at a mean 2.89 Å. A site of Au, which in the perfect crystal has 12 neighbours at a mean 2.89 Å, is empty, with 12 Au at 2.82 to 2.83 Å from its middle.", "nearest_atoms_Å": ["Pd 2.03 0.00 0.00", "Au -2.03 2.00 2.00", "Au -2.03 -2.00 2.00", "Au -2.03 2.00 -2.00", "Au -2.03 -2.00 -2.00", "Au -0.01 1.99 0.00", "Au -0.01 0.00 1.99", "Au -4.03 2.00 0.00", "Au -4.03 0.00 2.00", "Au -0.01 -1.99 0.00", "Au -0.01 0.00 -1.99", "Au -4.03 -2.00 0.00", "Au -4.03 0.00 -2.00", "Au 2.04 2.02 2.02", "Au 2.04 -2.02 2.02", "Au 2.04 2.02 -2.02", "Au 2.04 -2.02 -2.02", "Au 4.08 2.02 0.00", "Au 4.08 0.00 2.02", "Au 4.08 -2.02 0.00"]}, "Bader_charges_and_volumes_in_PBEsol": "Pd +0.07 e and 15.1 Å³", "elastic_dipole_eV": {"PBEsol": [-10.3, -10.3, -10.3, 0.0, 0.0, 0.0], "r²SCAN": [-10.8, -10.6, -10.6, 0.0, 0.0, 0.0], "RPBE": [-8.5, -8.3, -8.3, 0.0, 0.0, 0.0]}, "relaxation_volume_Å3": {"PBEsol": -9.4, "r²SCAN": -11.1, "RPBE": -11.1}}, "saddle": {"structure_in_PBEsol": {"point_group_within_0.04_Å": "mmm", "in_words": "One Pd lies between the sites, with 4 Au at 2.65 Å. A site of Au, which in the perfect crystal has 12 neighbours at a mean 2.89 Å, is empty, with 7 Au at 2.69 to 2.84 Å and 4 Au at 3.01 to 3.02 Å from its middle. A site of Au, which in the perfect crystal has 12 neighbours at a mean 2.89 Å, is empty, with 7 Au at 2.69 to 2.84 Å and 4 Au at 3.01 Å from its middle.", "nearest_atoms_Å": ["Pd 0.00 0.00 0.00", "Au 1.04 -1.04 2.20", "Au -1.04 1.04 2.20", "Au 1.04 -1.04 -2.20", "Au -1.04 1.04 -2.20", "Au -2.89 0.91 0.00", "Au -0.91 2.89 0.00", "Au 2.89 -0.91 0.00", "Au 0.91 -2.89 0.00", "Au 3.00 3.00 0.00", "Au -3.00 -3.00 0.00", "Au -3.01 -1.01 2.03", "Au 1.01 3.01 2.03", "Au 3.01 1.01 2.03", "Au -1.01 -3.01 2.03", "Au -3.01 -1.01 -2.03", "Au 1.01 3.01 -2.03", "Au 3.01 1.01 -2.03", "Au -1.01 -3.01 -2.03"]}, "Bader_charges_and_volumes_in_PBEsol": "Pd +0.07 e and 18.3 Å³", "elastic_dipole_eV": {"PBEsol": [-9.0, -9.0, -2.9, 0.0, 0.0, 0.0], "r²SCAN": [-9.3, -9.3, -3.9, 0.0, 0.0, -0.1], "RPBE": [-7.1, -7.1, -2.3, 0.0, 0.0, -0.2]}, "relaxation_volume_Å3": {"PBEsol": -6.4, "r²SCAN": -7.8, "RPBE": -7.3}}, "hop": {"largest_moves_between_its_ends": "Pd by (2.1, 2.1, 0.0) Å", "barrier_eV": {"PBEsol": 1.09, "r²SCAN": 0.96, "RPBE": 0.9}, "migration_dipole_eV": {"PBEsol": [1.3, 1.3, 7.3, 0.0, 0.0, 0.0], "r²SCAN": [1.3, 1.3, 6.7, 0.0, 0.0, -0.1], "RPBE": [1.3, 1.3, 6.1, 0.0, 0.0, -0.2]}, "migration_volume_Å3": {"PBEsol": 3.0, "r²SCAN": 3.2, "RPBE": 3.8}, "slopes_of_the_barrier": {"meV_per_%_of_biaxial_strain": {"(1 1 1), (1 1 -1)": {"PBEsol": -20, "r²SCAN": -18, "RPBE": -20}, "(1 -1 -1), (1 -1 1)": {"PBEsol": -21, "r²SCAN": -15, "RPBE": -14}}, "meV_per_%_of_strain_under_uniaxial_stress": {"[1 0 0], [0 1 0]": {"PBEsol": 27, "r²SCAN": 24, "RPBE": 21}, "[0 0 1]": {"PBEsol": -62, "r²SCAN": -55, "RPBE": -49}}}, "classical_rates_with_an_assumed_prefactor_of_1e13_per_s": {"at_400_°C": {"log10_of_hops_per_s": {"PBEsol": 4.8, "r²SCAN": 5.8, "RPBE": 6.3}, "factor_at_1_GPa_of_pressure": {"PBEsol": 0.72, "r²SCAN": 0.71, "RPBE": 0.66}, "range_of_the_methods_in_decades": 1.5}}}, "agreement_of_the_methods": "Each of the defect's volumes and slopes has 3 methods. Of the 7 that aren't close to zero, they agree on every sign, and their range is a median 20% of the largest size.", "series_in_PBEsol": {"hydrostatic_pressure": {"volume_change_%": [-1.5, 0.0, 1.5], "pressure_GPa": [2.75, 0.0, -2.5], "lowest_form": {"mean_distance_from_Pd_to_its_12_nearest_Au_Å": [2.845, 2.859, 2.873], "mean_distance_from_an_empty_site_of_Au_to_its_neighbours_Å": [2.811, 2.827, 2.844]}, "saddle": {"mean_distance_from_Pd_to_its_4_nearest_Au_Å": [2.631, 2.646, 2.66], "mean_distance_from_an_empty_site_of_Au_to_its_neighbours_less_any_that_has_left_its_site_Å": [2.854, 2.871, 2.887]}, "barrier_eV": [1.145, 1.093, 1.045]}, "biaxial_strain_on_(1 1 1)_unless_another_is_named": {"strain_%": [-2.0, -1.0, 0.0, 1.0, 2.0], "stress_GPa": [-4.1, -1.83, 0.0, 1.45, 2.59], "volume_change_per_unit_strain": 0.62, "lowest_form": {"mean_distance_from_Pd_to_its_12_nearest_Au_Å": [2.847, 2.853, 2.859, 2.864, 2.87], "mean_distance_from_an_empty_site_of_Au_to_its_neighbours_Å": [2.812, 2.82, 2.827, 2.834, 2.84]}, "saddle": {"plane": ["(1 1 1)", "(1 1 1)", null, "(1 -1 -1)", "(1 -1 -1)"], "mean_distance_from_Pd_to_its_4_nearest_Au_Å": [2.633, 2.639, 2.646, 2.65, 2.655], "mean_distance_from_an_empty_site_of_Au_to_its_neighbours_less_any_that_has_left_its_site_Å": [2.856, 2.863, 2.871, 2.876, 2.881]}, "barrier_eV": [1.121, 1.112, 1.093, 1.075, 1.061]}, "uniaxial_stress_along_[1 0 0]_unless_another_is_named": {"strain_%": [-1.0, 0.0, 1.0], "stress_GPa": [-0.35, 0.0, 0.42], "volume_change_per_unit_strain": 0.07, "lowest_form": {"direction": ["[1 0 0]", null, "[0 1 0]"], "mean_distance_from_Pd_to_its_12_nearest_Au_Å": [2.857, 2.859, 2.859], "mean_distance_from_an_empty_site_of_Au_to_its_neighbours_Å": [2.826, 2.827, 2.828]}, "saddle": {"direction": ["[1 0 0]", null, "[0 0 1]"], "mean_distance_from_Pd_to_its_4_nearest_Au_Å": [2.648, 2.646, 2.652], "mean_distance_from_an_empty_site_of_Au_to_its_neighbours_less_any_that_has_left_its_site_Å": [2.87, 2.871, 2.871]}, "barrier_eV": [1.07, 1.093, 1.035]}}, "run_times": ["PBEsol relaxation and search for lower states of the perfect supercell, in the DFT code (108 atoms): 73 s on 32 vCPUs (AMD EPYC).", "PBEsol relaxation and search for lower states, in the DFT code (107 atoms): 130 s on 32 vCPUs (AMD EPYC).", "PBEsol relaxations and searches for lower states under strain of the perfect supercell, in the DFT code, 6 runs (108 atoms): 198 to 465 s each on 32 vCPUs (AMD EPYC).", "PBEsol relaxations and searches for lower states under strain, in the DFT code, 3 runs (107 atoms): 421 to 2,296 s each on 32 vCPUs (Intel Xeon).", "PBEsol saddle search, in the DFT code (107 atoms): 859 s on 32 vCPUs (Intel Xeon).", "PBEsol saddle search and search for lower states, in the DFT code (107 atoms): 215 s on 32 vCPUs (Intel Xeon).", "PBEsol saddle searches and searches for lower states under strain, in the DFT code, 3 runs (107 atoms): 380 to 815 s each on 32 vCPUs (AMD EPYC, Intel Xeon).", "r²SCAN relaxation and search for lower states of the perfect supercell, in the DFT code (108 atoms): 88 s on 32 vCPUs (AMD EPYC).", "r²SCAN relaxation and search for lower states, in the DFT code (107 atoms): 325 s on 32 vCPUs (Intel Xeon).", "r²SCAN saddle search and search for lower states, in the DFT code (107 atoms): 914 s on 32 vCPUs (Intel Xeon).", "RPBE relaxation and search for lower states of the perfect supercell, in the DFT code (108 atoms): 39 s on 32 vCPUs (AMD EPYC).", "RPBE relaxation and search for lower states, in the DFT code (107 atoms): 121 s on 32 vCPUs (AMD EPYC).", "RPBE saddle search and search for lower states, in the DFT code (107 atoms): 148 s on 32 vCPUs (AMD EPYC)."]}